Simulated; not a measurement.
{"formula": "KI", "space_group": "Fm-3m", "property": "the electronic and static permittivities, Born charges and optical vibrations at Γ", "method": {"name": "the dielectric response, starting from the crystal as relaxed in PBE0", "program": "our DFT code", "run_in": "PBE0", "as_run": ["Our DFT code calculated the response to a field and the vibrations at Γ by perturbation theory in PBE0, for the relaxed crystal."], "by_quantity": ["birefringence: PBE0, of the electrons alone, at long wavelengths; in size", "refractive index: PBE0, of the electrons alone, at long wavelengths"], "in_general": "Perturbation theory gives the electronic permittivity and, except in most magnets, the Born charges. Where it can't take the ground state's functional, another stands in. Harmonic vibrations give the ions' part. Against measurements, r²SCAN's electronic permittivity was typically 5% off (HSE06's 2%), at worst 31% high or 66% low, and the top frequency 3%. Across 120 crystals, r²SCAN's static permittivity was typically 4% off below 20, and 21% above. Our DFT code gives the electrons' response and force constants. A repeat uses VASP. Our own scripts take slopes where runs give only forces or Berry phases, impose symmetry and sum rules, find the modes, and apply Gonze and Lee's formulas."}, "notes": ["Our DFT code calculated the response to a field and the vibrations at Γ by perturbation theory in PBE0, for the relaxed crystal."], "structure": {"cell": {"a": 7.147}, "sites": [["K", "4a", 0, 0, 0], ["I", "4b", 0.5, 0.5, 0.5]], "relaxed_in": "PBE0", "starting_structure": "a measured one from the Crystallography Open Database"}, "values": {"electronic_permittivity": 2.67, "static_permittivity": 5.5, "refractive_index": 1.633, "birefringence": 0, "lowest_optical_vibration_at_Γ_in_cm⁻¹": 91, "highest_vibration_at_Γ_without_the_longitudinal_shift_in_cm⁻¹": 91, "highest_vibration_at_Γ_with_the_longitudinal_shift_in_cm⁻¹": 131}, "notes_on_the_results": {"notes": ["Electronic permittivity ε∞, with the ions held: 2.67. Well below the gap and above the vibrations, the mean gives a refractive index of 1.633.", "Born charges in e, as means over directions: K +1.14, I −1.14.", "Static permittivity, with the ions free and the cell held: 5.52. The ions' part comes from the vibration at 91 cm⁻¹, whose kinetic energy is 76% K and 24% I.", "Optical vibrations at Γ, without the longitudinal shift, in cm⁻¹: 91* (×3). Those marked * are infrared-active. With the field that a long polar wave brings, the highest frequency in any direction is 131 cm⁻¹."]}, "run_times": {"this_calculation": ["Our DFT code, PBE0 DFPT Γ-point phonons with their ground state (2 atoms, 5×5×5 k-mesh): 23 s on 16 vCPUs (Intel Xeon).", "Our DFT code, PBE0 single point (2 atoms, 3×3×3 k-mesh): 9 s on 16 vCPUs (Intel Xeon).", "Our DFT code, PBE0 DFPT permittivity and Born charges with their ground state, 2 runs (2 atoms): 4 s (3×3×3 k-mesh) and 15 s (5×5×5 k-mesh) on 16 vCPUs (Intel Xeon).", "Together these used 14 vCPU-minutes."]}}